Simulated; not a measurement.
{"series": "Ions by the loss of O from SeOClₙ, in the gas", "what_changes": "the number of Cl ligands, n", "about": "These values are gathered from the members' own records, and the series may have further members that aren't given here. A pair of members is compared in the methods that have both. The methods disagree on it if two put it in opposite orders, each by more than any stated margin, and it's otherwise too close to tell if one is within that margin. Signs are counted likewise. A percentage is null where the mean size is within the margin. Agreement between methods doesn't show that they're right.", "quantities": [{"quantity": "the threshold at 0 K of dissociative attachment, with the electron on what is lost, in eV", "methods_and_checks": ["A threshold is the least energy that an electron has to bring for the parts at rest, with no barrier or resonance calculated, and a negative one means that the step gives out energy. Single points in PySCF, in a triple-zeta basis with diffuse functions (quadruple zeta for CCSD(T)), on ωB97X-D3(BJ) structures, with a shared spin–orbit shift and, unless the value is vertical, zero-point energy. A member may never have been made. Each ion has the lowest form that any start reached. Other isomers weren't searched for, and may lie lower. Thresholds of attachment aren't checked against measurements."], "members": [{"member": "e⁻ + SeO → Se + O⁻", "ωB97M-V": 2.81, "PBE0-D3(BJ)": 3.02, "r²SCAN-D4": 3.17, "B2GP-PLYP-D3(BJ)": 2.97, "CCSD(T)": 2.9}, {"member": "e⁻ + SeOCl → SeCl + O⁻", "ωB97M-V": 2.37, "PBE0-D3(BJ)": 2.58, "r²SCAN-D4": 2.72, "B2GP-PLYP-D3(BJ)": 2.51, "CCSD(T)": 2.53}, {"member": "e⁻ + SeOCl2 → SeCl2 + O⁻", "ωB97M-V": 2.07, "PBE0-D3(BJ)": 2.28, "r²SCAN-D4": 2.48, "B2GP-PLYP-D3(BJ)": 2.29, "CCSD(T)": 2.29}], "agreement": {"margin": 0.05, "all methods": {"on_each_member's_sign": {"agree": 3, "disagree": 0}, "on_each_pair's_order": {"agree": 3, "disagree": 0}}, "PBE0-D3(BJ) against ωB97M-V": {"on_each_member's_sign": {"agree": 3, "disagree": 0}, "on_each_pair's_order": {"agree": 3, "disagree": 0}, "mean_difference": 0.21, "mean_absolute_difference_as_percent_of_the_mean_size": 8.7, "mean_absolute_difference_in_changes_between_members_as_percent_of_their_mean_size": 0.0}, "r²SCAN-D4 against ωB97M-V": {"on_each_member's_sign": {"agree": 3, "disagree": 0}, "on_each_pair's_order": {"agree": 3, "disagree": 0}, "mean_difference": 0.373, "mean_absolute_difference_as_percent_of_the_mean_size": 15.4, "mean_absolute_difference_in_changes_between_members_as_percent_of_their_mean_size": 8.1}, "B2GP-PLYP-D3(BJ) against ωB97M-V": {"on_each_member's_sign": {"agree": 3, "disagree": 0}, "on_each_pair's_order": {"agree": 3, "disagree": 0}, "mean_difference": 0.173, "mean_absolute_difference_as_percent_of_the_mean_size": 7.2, "mean_absolute_difference_in_changes_between_members_as_percent_of_their_mean_size": 10.8}, "CCSD(T) against ωB97M-V": {"on_each_member's_sign": {"agree": 3, "disagree": 0}, "on_each_pair's_order": {"agree": 3, "disagree": 0}, "mean_difference": 0.157, "mean_absolute_difference_as_percent_of_the_mean_size": 6.5, "mean_absolute_difference_in_changes_between_members_as_percent_of_their_mean_size": 17.6}}}, {"quantity": "the threshold at 0 K of dissociative ionisation, in eV", "methods_and_checks": ["A threshold is the least energy that an electron has to bring for the parts at rest, with no barrier or resonance calculated, and a negative one means that the step gives out energy. Single points in PySCF, in a triple-zeta basis with diffuse functions (quadruple zeta for CCSD(T)), on ωB97X-D3(BJ) structures, with a shared spin–orbit shift and, unless the value is vertical, zero-point energy. A member may never have been made. Each ion has the lowest form that any start reached. Other isomers weren't searched for, and may lie lower. The check that follows covers only the members that are marked as within it. On 16 measured thresholds of dissociative ionisation (of halomethanes, three hydrides and three carbonyls), ωB97M-V is off by a mean of 0.25 eV (2.1%), which passes the limit of 3% that was set beforehand, as do its trends."], "members": [{"member": "e⁻ + SeO → Se⁺ + O + 2 e⁻", "ωB97M-V": 13.99, "PBE0-D3(BJ)": 14.11, "r²SCAN-D4": 14.44, "B2GP-PLYP-D3(BJ)": 13.97, "CCSD(T)": 13.88}, {"member": "e⁻ + SeOCl → SeCl⁺ + O + 2 e⁻", "ωB97M-V": 13.17, "PBE0-D3(BJ)": 13.22, "r²SCAN-D4": 13.45, "B2GP-PLYP-D3(BJ)": 13.15, "CCSD(T)": 13.25}, {"member": "e⁻ + SeOCl2 → SeCl2⁺ + O + 2 e⁻", "ωB97M-V": 12.78, "PBE0-D3(BJ)": 12.78, "r²SCAN-D4": 13.02, "B2GP-PLYP-D3(BJ)": 12.86, "CCSD(T)": 12.97}], "agreement": {"margin": 0.05, "all methods": {"on_each_member's_sign": {"agree": 3, "disagree": 0}, "on_each_pair's_order": {"agree": 3, "disagree": 0}}, "PBE0-D3(BJ) against ωB97M-V": {"on_each_member's_sign": {"agree": 3, "disagree": 0}, "on_each_pair's_order": {"agree": 3, "disagree": 0}, "mean_difference": 0.0567, "mean_absolute_difference_as_percent_of_the_mean_size": 0.4, "mean_absolute_difference_in_changes_between_members_as_percent_of_their_mean_size": 9.9}, "r²SCAN-D4 against ωB97M-V": {"on_each_member's_sign": {"agree": 3, "disagree": 0}, "on_each_pair's_order": {"agree": 3, "disagree": 0}, "mean_difference": 0.323, "mean_absolute_difference_as_percent_of_the_mean_size": 2.4, "mean_absolute_difference_in_changes_between_members_as_percent_of_their_mean_size": 17.4}, "B2GP-PLYP-D3(BJ) against ωB97M-V": {"on_each_member's_sign": {"agree": 3, "disagree": 0}, "on_each_pair's_order": {"agree": 3, "disagree": 0}, "mean_difference": 0.0133, "mean_absolute_difference_as_percent_of_the_mean_size": 0.3, "mean_absolute_difference_in_changes_between_members_as_percent_of_their_mean_size": 8.3}, "CCSD(T) against ωB97M-V": {"on_each_member's_sign": {"agree": 3, "disagree": 0}, "on_each_pair's_order": {"agree": 3, "disagree": 0}, "mean_difference": 0.0533, "mean_absolute_difference_as_percent_of_the_mean_size": 1.0, "mean_absolute_difference_in_changes_between_members_as_percent_of_their_mean_size": 24.8}}}, {"quantity": "the threshold at 0 K of dissociative attachment, with the electron on what remains, in eV", "methods_and_checks": ["A threshold is the least energy that an electron has to bring for the parts at rest, with no barrier or resonance calculated, and a negative one means that the step gives out energy. Single points in PySCF, in a triple-zeta basis with diffuse functions (quadruple zeta for CCSD(T)), on ωB97X-D3(BJ) structures, with a shared spin–orbit shift and, unless the value is vertical, zero-point energy. A member may never have been made. Each ion has the lowest form that any start reached. Other isomers weren't searched for, and may lie lower. Thresholds of attachment aren't checked against measurements."], "members": [{"member": "e⁻ + SeO → Se⁻ + O", "ωB97M-V": 2.29, "PBE0-D3(BJ)": 2.39, "r²SCAN-D4": 2.6, "B2GP-PLYP-D3(BJ)": 2.41, "CCSD(T)": 2.33}, {"member": "e⁻ + SeOCl → SeCl⁻ + O", "ωB97M-V": 1.45, "PBE0-D3(BJ)": 1.61, "r²SCAN-D4": 1.88, "B2GP-PLYP-D3(BJ)": 1.51, "CCSD(T)": 1.49}, {"member": "e⁻ + SeOCl2 → SeCl2⁻ + O", "ωB97M-V": 1.14, "PBE0-D3(BJ)": 1.18, "r²SCAN-D4": 1.38, "B2GP-PLYP-D3(BJ)": 1.2, "CCSD(T)": 1.32}], "agreement": {"margin": 0.05, "all methods": {"on_each_member's_sign": {"agree": 3, "disagree": 0}, "on_each_pair's_order": {"agree": 3, "disagree": 0}}, "PBE0-D3(BJ) against ωB97M-V": {"on_each_member's_sign": {"agree": 3, "disagree": 0}, "on_each_pair's_order": {"agree": 3, "disagree": 0}, "mean_difference": 0.1, "mean_absolute_difference_as_percent_of_the_mean_size": 6.1, "mean_absolute_difference_in_changes_between_members_as_percent_of_their_mean_size": 10.4}, "r²SCAN-D4 against ωB97M-V": {"on_each_member's_sign": {"agree": 3, "disagree": 0}, "on_each_pair's_order": {"agree": 3, "disagree": 0}, "mean_difference": 0.327, "mean_absolute_difference_as_percent_of_the_mean_size": 20.1, "mean_absolute_difference_in_changes_between_members_as_percent_of_their_mean_size": 16.5}, "B2GP-PLYP-D3(BJ) against ωB97M-V": {"on_each_member's_sign": {"agree": 3, "disagree": 0}, "on_each_pair's_order": {"agree": 3, "disagree": 0}, "mean_difference": 0.08, "mean_absolute_difference_as_percent_of_the_mean_size": 4.9, "mean_absolute_difference_in_changes_between_members_as_percent_of_their_mean_size": 5.2}, "CCSD(T) against ωB97M-V": {"on_each_member's_sign": {"agree": 3, "disagree": 0}, "on_each_pair's_order": {"agree": 3, "disagree": 0}, "mean_difference": 0.0867, "mean_absolute_difference_as_percent_of_the_mean_size": 5.3, "mean_absolute_difference_in_changes_between_members_as_percent_of_their_mean_size": 12.2}}}]}